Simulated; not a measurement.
{"material": "Sn(100) on Ni₂Si(210) (Co₂Si structure)", "family": "metal films on silicides and a germanide", "design": {"metal": "Sn(100)", "substrate": "Ni2Si(210)"}, "interface": "Sn(100) on Ni₂Si(210) (Co₂Si structure)", "metal_structure": "β-tin", "model": "A clean film on a clean face, at 0 K. It is strained to a common cell with at least six of its atoms to a layer, and never to a smaller one or a multiple of that, even where the two lattices match, so it usually meets the face at many different sites. The work of adhesion is the work to part them, or twice the metal's surface energy if that is less. The contact angle follows from it by the Young–Dupré equation.", "method": "r²SCAN+rVV10 with PAW at 450 eV, in the DFT code. The learned potential PET-MAD searched for the face's reconstruction and the film's placing, and DFT relaxed the lowest that it found, with the ceramic's lower half held and the film's outer layers rigid. There is no dipole correction. Each material's crystal and surface energy, and an insulator's band edges, were calculated once beforehand, and aren't among this design's timed runs.", "check_against_measurements": {"summary": "No measurement of wetting was found for these crystals, so the values are unchecked. On insulating oxides and halides, the same method's changes were 0.73 J/m² off, against 0.84 for predicting none.", "properties": {}}, "warnings": ["To fit the cell, the film is strained by over 7% in one direction, far more than a thick film would hold. The work to part is that strained film's, while the metal's surface energy, which sets the contact angle and caps the work of adhesion, is the unstrained one."], "work_of_adhesion_J_per_m2": 1.19, "work_to_part_J_per_m2": 1.96, "work_to_part_before_sides_relax_J_per_m2": 2.21, "work_to_part_by_PET_MAD_J_per_m2": 1.58, "given_back_as_sides_relax_J_per_m2": {"film": 0.13, "ceramic": 0.13}, "contact_angle_degrees": 0, "metal_surface_energy_J_per_m2": 0.59, "ceramic_surface_energy_mean_of_both_faces_J_per_m2": 2.19, "first_layer_above_highest_ceramic_atom_angstrom": 2.14, "first_layer_to_nearest_ceramic_atom": {"Sn–Si": {"least_angstrom": 2.68, "mean_angstrom": 3.05, "film_atoms": 14, "film_atoms_near_the_least": 6, "near_means_within_angstrom": 0.35}, "Sn–Ni": {"least_angstrom": 2.53, "mean_angstrom": 2.8, "film_atoms": 14, "film_atoms_near_the_least": 11, "near_means_within_angstrom": 0.35}}, "in_the_top_angstrom_of_a_cell_of_the_bare_face": "4 Si and 8 Ni", "area_angstrom2": 124.1, "film_principal_strains": [0.033, -0.0729], "angle_as_laid_between_film_shortest_in_plane_bond_and_face_shortest_repeat_degrees": 51.7, "k_mesh": [3, 3, 1], "crystals": ["Ni₂Si is indexed in Pnma, with a = 4.908 Å, b = 3.693 Å, c = 6.997 Å, as DFT relaxed it. It started from the Crystallography Open Database's entry 2310985, which PET-MAD relaxed first."], "structure_relaxed_by_PET_MAD": {"cell_angstrom": [[-8.869, 6.997, 0.0], [-8.869, -6.997, 0.0], [0.0, 0.0, 31.097]], "elements": ["Si", "Si", "Si", "Si", "Ni", "Ni", "Ni", "Ni", "Ni", "Ni", "Ni", "Ni", "Ni", "Ni", "Ni", "Ni", "Ni", "Ni", "Ni", "Ni", "Si", "Si", "Si", "Si", "Si", "Si", "Si", "Si", "Ni", "Ni", "Ni", "Ni", "Ni", "Ni", "Ni", "Ni", "Ni", "Ni", "Ni", "Ni", "Ni", "Ni", "Ni", "Ni", "Si", "Si", "Si", "Si", "Si", "Si", "Si", "Si", "Ni", "Ni", "Ni", "Ni", "Ni", "Ni", "Ni", "Ni", "Ni", "Ni", "Ni", "Ni", "Ni", "Ni", "Ni", "Ni", "Si", "Si", "Si", "Si", "Si", "Si", "Si", "Si", "Ni", "Ni", "Ni", "Ni", "Ni", "Ni", "Ni", "Ni", "Ni", "Ni", "Ni", "Ni", "Ni", "Ni", "Ni", "Ni", "Si", "Si", "Si", "Si", "Si", "Si", "Si", "Si", "Ni", "Ni", "Ni", "Ni", "Ni", "Ni", "Ni", "Ni", "Ni", "Ni", "Ni", "Ni", "Ni", "Ni", "Ni", "Ni", "Si", "Si", "Si", "Si", "Sn", "Sn", "Sn", "Sn", "Sn", "Sn", "Sn", "Sn", "Sn", "Sn", "Sn", "Sn", "Sn", "Sn", "Sn", "Sn", "Sn", "Sn", "Sn", "Sn", "Sn", "Sn", "Sn", "Sn", "Sn", "Sn", "Sn", "Sn", "Sn", "Sn", "Sn", "Sn", "Sn", "Sn", "Sn", "Sn", "Sn", "Sn", "Sn", "Sn", "Sn", "Sn", "Sn", "Sn", "Sn", "Sn", "Sn", "Sn", "Sn", "Sn", "Sn", "Sn", "Sn", "Sn", "Sn", "Sn"], "positions_angstrom": [[-10.465, -2.66, 5.5], [-10.465, 4.337, 5.5], [-14.896, -0.834, 5.505], [-6.028, -0.834, 5.505], [-12.64, -1.402, 5.677], [-3.772, -1.402, 5.677], [-8.207, 4.902, 5.678], [-8.207, -2.094, 5.678], [-5.788, 3.937, 5.796], [-5.788, -3.06, 5.796], [-10.222, -0.432, 5.795], [-1.353, -0.432, 5.795], [-12.26, -3.896, 6.119], [-12.26, 3.1, 6.119], [-7.825, 0.4, 6.119], [-16.694, 0.4, 6.119], [-5.504, 1.392, 6.186], [-14.372, 1.392, 6.186], [-9.936, -4.884, 6.185], [-9.936, 2.112, 6.185], [-3.207, 0.841, 6.126], [-12.076, 0.841, 6.126], [-7.64, 2.659, 6.125], [-7.64, -4.338, 6.125], [-13.454, -2.676, 7.607], [-4.586, -2.676, 7.607], [-9.021, -0.822, 7.606], [-9.021, 6.175, 7.606], [-11.232, -2.039, 7.647], [-11.232, 4.958, 7.647], [-15.668, -1.458, 7.648], [-6.799, -1.458, 7.648], [-8.898, -3.11, 7.784], [-8.898, 3.887, 7.784], [-13.333, -0.388, 7.783], [-4.464, -0.388, 7.783], [-6.468, 3.054, 8.124], [-6.468, -3.942, 8.124], [-2.033, 0.445, 8.124], [-10.902, 0.445, 8.124], [-8.604, 1.446, 8.273], [-8.604, -5.551, 8.273], [-4.169, 2.053, 8.274], [-13.038, 2.053, 8.274], [-6.369, 0.784, 8.234], [-15.237, 0.784, 8.234], [-10.803, -4.281, 8.233], [-10.803, 2.716, 8.233], [-7.666, 4.295, 9.642], [-7.666, -2.701, 9.642], [-12.101, -0.797, 9.642], [-3.232, -0.797, 9.642], [-14.315, -2.051, 9.647], [-5.446, -2.051, 9.647], [-9.88, -1.447, 9.647], [-9.88, 5.55, 9.647], [-12.0, -3.079, 9.795], [-12.0, 3.918, 9.795], [-16.434, -0.419, 9.795], [-7.565, -0.419, 9.795], [-9.563, -3.903, 10.147], [-9.564, 3.086, 10.147], [-5.14, 0.409, 10.159], [-14.001, 0.412, 10.14], [-2.867, 1.449, 10.339], [-11.712, 1.45, 10.338], [-7.276, 2.043, 10.339], [-7.258, -4.952, 10.31], [-9.504, -6.206, 10.25], [-9.476, 0.785, 10.283], [-5.049, 2.71, 10.281], [-13.901, 2.71, 10.284], [-15.16, -0.787, 11.742], [-6.314, -0.784, 11.745], [-10.752, -2.717, 11.761], [-10.745, 4.282, 11.736], [-12.949, -1.479, 11.672], [-4.112, -1.456, 11.729], [-8.546, 4.946, 11.716], [-8.547, -2.014, 11.679], [-6.245, 3.928, 11.831], [-6.237, -3.071, 11.82], [-10.667, -0.436, 11.834], [-1.812, -0.426, 11.825], [-12.646, -3.93, 12.212], [-12.627, 3.09, 12.224], [-8.195, 0.418, 12.219], [-17.059, 0.425, 12.124], [-10.302, -4.98, 12.256], [-10.266, 1.999, 12.286], [-5.843, 1.486, 12.314], [-14.677, 1.479, 12.291], [-3.674, 0.748, 12.474], [-12.477, 0.795, 12.464], [-8.098, 2.723, 12.438], [-8.124, -4.252, 12.347], [-9.473, -0.788, 13.759], [-9.411, 6.219, 13.709], [-13.899, -2.734, 13.753], [-5.033, -2.725, 13.769], [-7.201, 5.468, 13.805], [-7.19, -1.535, 13.764], [-11.649, -1.997, 13.815], [-2.725, -1.99, 13.794], [-9.319, -3.037, 13.933], [-9.294, 3.946, 14.028], [-13.761, -0.467, 13.858], [-4.807, -0.501, 14.14], [-6.872, 3.0, 14.336], [-6.879, -4.031, 14.249], [-2.388, 0.454, 14.347], [-11.344, 0.449, 14.458], [-4.545, 2.027, 14.41], [-13.423, 2.032, 14.441], [-8.992, -5.513, 14.252], [-8.994, 1.421, 14.4], [-11.234, -4.265, 14.208], [-11.237, 2.752, 14.176], [-6.778, 0.706, 14.252], [-15.715, 0.691, 14.166], [-22.299, -2.05, 16.549], [-27.534, 0.069, 16.63], [-21.423, 0.85, 16.569], [-17.306, -4.112, 16.469], [-23.913, -5.071, 16.631], [-19.66, 3.998, 16.628], [-16.002, -1.065, 16.446], [-19.364, -1.957, 16.271], [-24.488, -0.02, 16.906], [-18.394, 0.945, 16.652], [-23.175, 3.256, 16.624], [-20.92, -4.923, 16.75], [-25.658, -2.666, 16.203], [-21.766, 6.071, 16.267], [-20.552, -4.471, 19.746], [-25.661, -2.528, 19.641], [-19.314, -1.542, 19.686], [-24.305, 0.565, 19.802], [-12.948, -0.529, 19.58], [-18.001, 1.493, 19.649], [-23.09, 3.51, 19.664], [-22.638, -2.286, 19.69], [-27.668, -0.262, 19.677], [-21.289, 0.724, 19.658], [-26.389, 2.729, 19.597], [-14.974, 1.713, 19.68], [-20.069, 3.692, 19.702], [-16.281, -1.294, 19.656], [-22.371, -1.788, 22.664], [-27.439, 0.212, 22.664], [-21.104, 1.211, 22.664], [-17.303, -3.786, 22.664], [-23.638, -4.786, 22.664], [-19.837, 4.21, 22.664], [-16.036, -0.788, 22.664], [-19.52, -2.037, 22.664], [-24.588, -0.038, 22.664], [-18.254, 0.961, 22.664], [-23.321, 2.96, 22.664], [-20.787, -5.036, 22.664], [-25.855, -3.037, 22.664], [-22.054, 5.959, 22.664], [-20.471, -4.286, 25.598], [-25.538, -2.287, 25.598], [-19.204, -1.288, 25.598], [-24.272, 0.711, 25.598], [-12.869, -0.288, 25.598], [-17.937, 1.711, 25.598], [-23.004, 3.71, 25.598], [-22.688, -2.537, 25.598], [-27.755, -0.538, 25.598], [-21.421, 0.461, 25.598], [-26.488, 2.46, 25.598], [-15.086, 1.461, 25.598], [-20.154, 3.46, 25.598], [-16.353, -1.538, 25.598]]}, "structure_relaxed_by_DFT": {"cell_angstrom": [[-8.869, 6.997, 0.0], [-8.869, -6.997, 0.0], [0.0, 0.0, 31.097]], "elements": ["Si", "Si", "Si", "Si", "Ni", "Ni", "Ni", "Ni", "Ni", "Ni", "Ni", "Ni", "Ni", "Ni", "Ni", "Ni", "Ni", "Ni", "Ni", "Ni", "Si", "Si", "Si", "Si", "Si", "Si", "Si", "Si", "Ni", "Ni", "Ni", "Ni", "Ni", "Ni", "Ni", "Ni", "Ni", "Ni", "Ni", "Ni", "Ni", "Ni", "Ni", "Ni", "Si", "Si", "Si", "Si", "Si", "Si", "Si", "Si", "Ni", "Ni", "Ni", "Ni", "Ni", "Ni", "Ni", "Ni", "Ni", "Ni", "Ni", "Ni", "Ni", "Ni", "Ni", "Ni", "Si", "Si", "Si", "Si", "Si", "Si", "Si", "Si", "Ni", "Ni", "Ni", "Ni", "Ni", "Ni", "Ni", "Ni", "Ni", "Ni", "Ni", "Ni", "Ni", "Ni", "Ni", "Ni", "Si", "Si", "Si", "Si", "Si", "Si", "Si", "Si", "Ni", "Ni", "Ni", "Ni", "Ni", "Ni", "Ni", "Ni", "Ni", "Ni", "Ni", "Ni", "Ni", "Ni", "Ni", "Ni", "Si", "Si", "Si", "Si", "Sn", "Sn", "Sn", "Sn", "Sn", "Sn", "Sn", "Sn", "Sn", "Sn", "Sn", "Sn", "Sn", "Sn", "Sn", "Sn", "Sn", "Sn", "Sn", "Sn", "Sn", "Sn", "Sn", "Sn", "Sn", "Sn", "Sn", "Sn", "Sn", "Sn", "Sn", "Sn", "Sn", "Sn", "Sn", "Sn", "Sn", "Sn", "Sn", "Sn", "Sn", "Sn", "Sn", "Sn", "Sn", "Sn", "Sn", "Sn", "Sn", "Sn", "Sn", "Sn", "Sn", "Sn", "Sn", "Sn"], "positions_angstrom": [[-10.465, -2.66, 5.5], [-10.465, 4.337, 5.5], [-14.896, -0.834, 5.505], [-6.028, -0.834, 5.505], [-12.64, -1.402, 5.677], [-3.772, -1.402, 5.677], [-8.207, 4.902, 5.678], [-8.207, -2.094, 5.678], [-5.788, 3.937, 5.796], [-5.788, -3.06, 5.796], [-10.222, -0.432, 5.795], [-1.353, -0.432, 5.795], [-12.26, -3.896, 6.119], [-12.26, 3.1, 6.119], [-7.825, 0.4, 6.119], [-16.694, 0.4, 6.119], [-5.504, 1.392, 6.186], [-14.372, 1.392, 6.186], [-9.936, -4.884, 6.185], [-9.936, 2.112, 6.185], [-3.207, 0.841, 6.126], [-12.076, 0.841, 6.126], [-7.64, 2.659, 6.125], [-7.64, -4.338, 6.125], [-13.454, -2.676, 7.607], [-4.586, -2.676, 7.607], [-9.021, -0.822, 7.606], [-9.021, 6.175, 7.606], [-11.232, -2.039, 7.647], [-11.232, 4.958, 7.647], [-15.668, -1.458, 7.648], [-6.799, -1.458, 7.648], [-8.898, -3.11, 7.784], [-8.898, 3.887, 7.784], [-13.333, -0.388, 7.783], [-4.464, -0.388, 7.783], [-6.468, 3.054, 8.124], [-6.468, -3.942, 8.124], [-2.033, 0.445, 8.124], [-10.902, 0.445, 8.124], [-8.604, 1.446, 8.273], [-8.604, -5.551, 8.273], [-4.169, 2.053, 8.274], [-13.038, 2.053, 8.274], [-6.369, 0.784, 8.234], [-15.237, 0.784, 8.234], [-10.803, -4.281, 8.233], [-10.803, 2.716, 8.233], [-7.666, 4.295, 9.642], [-7.666, -2.701, 9.642], [-12.101, -0.797, 9.642], [-3.232, -0.797, 9.642], [-14.315, -2.051, 9.647], [-5.446, -2.051, 9.647], [-9.88, -1.447, 9.647], [-9.88, 5.55, 9.647], [-12.0, -3.079, 9.795], [-12.0, 3.918, 9.795], [-16.434, -0.419, 9.795], [-7.565, -0.419, 9.795], [-9.552, -3.915, 10.13], [-9.555, 3.077, 10.132], [-5.128, 0.424, 10.145], [-13.993, 0.423, 10.124], [-2.823, 1.434, 10.327], [-11.68, 1.435, 10.326], [-7.244, 2.06, 10.329], [-7.223, -4.93, 10.304], [-9.45, -6.194, 10.289], [-9.433, 0.797, 10.317], [-5.005, 2.701, 10.319], [-13.855, 2.702, 10.327], [-15.154, -0.803, 11.699], [-6.306, -0.793, 11.705], [-10.737, -2.699, 11.695], [-10.753, 4.31, 11.677], [-12.935, -1.445, 11.658], [-4.084, -1.42, 11.707], [-8.536, 4.914, 11.715], [-8.512, -2.049, 11.658], [-6.225, 3.916, 11.831], [-6.187, -3.073, 11.847], [-10.64, -0.418, 11.834], [-1.775, -0.406, 11.828], [-12.614, -3.91, 12.209], [-12.607, 3.117, 12.244], [-8.176, 0.404, 12.219], [-17.019, 0.409, 12.133], [-10.272, -4.929, 12.278], [-10.261, 2.066, 12.292], [-5.828, 1.443, 12.331], [-14.662, 1.44, 12.296], [-3.625, 0.792, 12.451], [-12.451, 0.825, 12.445], [-8.069, 2.701, 12.431], [-8.058, -4.281, 12.369], [-9.446, -0.799, 13.751], [-9.393, 6.225, 13.698], [-13.874, -2.708, 13.732], [-4.996, -2.707, 13.818], [-7.17, 5.506, 13.775], [-7.158, -1.497, 13.736], [-11.595, -2.034, 13.733], [-2.682, -2.0, 13.748], [-9.247, -3.032, 13.892], [-9.258, 3.965, 14.025], [-13.714, -0.463, 13.826], [-4.785, -0.465, 14.015], [-6.835, 3.014, 14.282], [-6.848, -3.991, 14.264], [-2.365, 0.468, 14.316], [-11.294, 0.418, 14.371], [-4.473, 2.076, 14.392], [-13.393, 2.026, 14.424], [-8.931, -5.539, 14.238], [-8.959, 1.436, 14.356], [-11.133, -4.243, 14.304], [-11.2, 2.754, 14.242], [-6.722, 0.72, 14.341], [-15.627, 0.722, 14.248], [-22.326, -2.056, 16.648], [-27.54, 0.117, 16.628], [-21.446, 0.808, 16.541], [-17.262, -4.083, 16.436], [-23.869, -5.03, 16.678], [-19.661, 4.019, 16.742], [-16.022, -1.022, 16.474], [-19.364, -1.94, 16.306], [-24.507, -0.008, 16.917], [-18.422, 0.996, 16.642], [-23.147, 3.302, 16.598], [-20.882, -4.882, 16.783], [-25.662, -2.648, 16.224], [-21.72, 6.104, 16.244], [-20.589, -4.485, 19.747], [-25.685, -2.59, 19.583], [-19.318, -1.607, 19.625], [-24.32, 0.51, 19.786], [-12.938, -0.597, 19.526], [-18.01, 1.442, 19.627], [-23.114, 3.481, 19.616], [-22.647, -2.263, 19.69], [-27.65, -0.262, 19.662], [-21.269, 0.728, 19.643], [-26.4, 2.711, 19.584], [-14.948, 1.681, 19.687], [-20.063, 3.677, 19.708], [-16.274, -1.268, 19.63], [-22.378, -1.796, 22.656], [-27.445, 0.203, 22.656], [-21.111, 1.203, 22.656], [-17.31, -3.795, 22.656], [-23.645, -4.794, 22.656], [-19.844, 4.202, 22.656], [-16.043, -0.796, 22.656], [-19.527, -2.045, 22.656], [-24.595, -0.046, 22.656], [-18.26, 0.953, 22.656], [-23.328, 2.952, 22.656], [-20.794, -5.044, 22.656], [-25.862, -3.045, 22.656], [-22.061, 5.951, 22.656], [-20.477, -4.294, 25.589], [-25.545, -2.295, 25.589], [-19.21, -1.296, 25.589], [-24.278, 0.703, 25.589], [-12.876, -0.296, 25.589], [-17.943, 1.703, 25.589], [-23.011, 3.702, 25.589], [-22.694, -2.545, 25.589], [-27.762, -0.546, 25.589], [-21.427, 0.453, 25.589], [-26.495, 2.452, 25.589], [-15.093, 1.453, 25.589], [-20.16, 3.452, 25.589], [-16.36, -1.546, 25.589]]}, "work_of_adhesion_is_capped": "The calculated work to part is larger than the metal's own work of cohesion, so the work of adhesion is the latter. The work to part is the interface's, and a margin of under about 0.1 J/m² doesn't settle which would break first.", "run_times": ["search of a film's placings with PET-MAD (176 atoms): 210 s on 16 vCPUs (AMD EPYC).", "r²SCAN+rVV10 relaxation of a slab (176 atoms): 511 s on 60 vCPUs (AMD EPYC).", "r²SCAN+rVV10 relaxation of a slab, 4 runs (56 to 120 atoms): 125 to 831 s each on 16 vCPUs (AMD EPYC, Intel Xeon)."]}